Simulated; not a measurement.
{"formula": "CoNi2", "space_group": "C2/m", "property": "magnetocrystalline anisotropy and orbital moments", "method": {"name": "r²SCAN with spin–orbit coupling, in the projected form, by second variation, summed by tetrahedra, without the spins' canting", "program": "dft", "known_error": "On 20 ferromagnetic metals in our tests, given their measured structures and orders, it had the measured easy direction for 16 and the anisotropy constant within a factor of two for 10, but another order can reverse its sign. r²SCAN has no unique form for spins that can tilt. On 60 random magnets with small cells, in the DFT code but with smearing, older PAW data and coarser k-meshes, the spin–orbit part in its multicollinear form, which we trust less, differed from the projected form's by a median of 21%, and had the other sign for 6."}, "notes": ["The anisotropy field is 2K/M, the magnetic hardness is √(K/μ₀M²), and the bound on the energy product is for a coercivity as large as that field.", "The anisotropy is for 0 K, and includes the dipolar energy. We haven't tested the orbital moments against measurements.", "An element's sites are numbered as they come in the structure.", "The remaining notes are on the crystal's structure and ground state.", "r²SCAN puts the magnetic metals Cr, Fe and Co too low in energy beside many of their compounds, so one that has been made can seem unstable, most of all where that element is among its competing phases.", "r²SCAN can give a metal moments that are too large, or that the real one lacks, and can choose the wrong order."], "caution": "Some of these results are doubtful; see the notes after them.", "structure": {"cell": {"a": 4.246, "b": 7.381, "c": 4.279, "beta": 109.05}, "sites": [["Co", "4g", 0, 0.3322, 0], ["Ni", "2a", 0, 0, 0], ["Ni", "2d", 0, 0.5, 0.5], ["Ni", "4h", 0, 0.168, 0.5]], "relaxed_in": "r²SCAN", "starting_structure": "a calculated one from the Alexandria database"}, "values": {"anisotropy_constant_MJ_per_m3": 0.16, "anisotropy_energy_meV_per_magnetic_atom": 0.01, "easy_axis": "b", "hard_axis": "[3 0 −2]", "direction_is_clear_of_the_k_point_error": true, "anisotropy_field_T": 0.33, "magnetic_hardness_parameter": 0.37, "bound_on_the_energy_product_kJ_per_m3": 228, "spin_magnetisation_T": 1.2, "orbital_moments_μB": {"spins along b": {"Co": 0.086, "Ni1": 0.054, "Ni2": 0.044, "Ni3": 0.046}, "spins along [0.82 0 1]": {"Co": 0.073, "Ni1": 0.049, "Ni2": 0.047, "Ni3": 0.05}}}, "ground_state": {"method": "r²SCAN", "program": "dft", "energy_above_hull_meV_per_atom": 28, "magnetic_order": "ferromagnetic"}, "notes_on_the_results": {"notes": ["Spin–orbit coupling is added to the collinear state by second variation. In r²SCAN the spin moments within atomic spheres are Co 1.96, Ni1 0.79, Ni2 0.79, Ni3 0.78 μB. The magnetic atoms are taken to be those of Co, Ni1, Ni2 and Ni3.", "The easiest direction is b. Spins along [0.82 0 1] cost 0.0104 meV per magnetic atom more, and along [3 0 −2], the hardest, 0.0307. The barrier between the first two is K = 0.157 MJ/m³, to within about 0.049 from the k-points and how they are summed.", "In meV per magnetic atom, the energy along [0.82 0 1] less that along b is made of +0.0119 from spin–orbit coupling in second variation with smearing, −0.0038 from removing the smearing and +0.0023 from the dipolar fields between the atoms (without a sample's shape). Half the change in each element's spin–orbit energy is Co +0.0484, Ni −0.0370. That splits what two elements cause together equally between them, and would add up to the first part if second order were exact.", "Orbital moments are means over a site's atoms, projected on orthogonalised (Löwdin) atomic orbitals, in second variation, and positive where parallel to the atom's spin.", "The elements' parts nearly cancel, so second variation may be far off a self-consistent result.", "The dipolar part is summed over the spin density of the run without spin–orbit coupling. It leaves out each atom's field on itself, taking an atom to be all the points that lie nearest to it. With touching spheres as the atoms, it would be +0.0022 meV per magnetic atom, in place of +0.0023.", "In its projected form, r²SCAN sees the spin density only along the direction that is being tested, so a tilt of the spins away from that direction has no exchange field. Symmetry lets the spins cant when they lie along some of these directions. The projected form leaves out the energy of that canting, which can exceed the whole anisotropy, and reverse its sign.", "The finest k-mesh has 4,800 points. The directions' energies are summed on it by tetrahedra, which have no smearing but converge more slowly with the k-mesh. The density, the spin and orbital moments and the elements' shares have a Gaussian smearing of 0.1 eV. The PAW data and the cutoff, of 561 eV, are the defaults of the DFT code.", "The remaining notes are on the crystal's structure and ground state.", "Another structure of this formula, one from Alexandria in space group Immm, lies 23 meV per atom below the crystal."]}, "run_times": {"this_property": ["r²SCAN single point (6 atoms, 600 k-points, spin-polarised): 1.8 min on 4 vCPUs (Intel Xeon).", "NumPy and SciPy, dipolar sum over the spin density: 7 s on 4 vCPUs (Intel Xeon).", "r²SCAN single point with force-theorem magnetic anisotropy, continued from the converged state (6 atoms, 600 k-points, 4,800-point k-mesh for the non-self-consistent bands, spin-polarised): 23 min on 4 vCPUs (Intel Xeon).", "Together these used 1.7 vCPU-hours."]}}